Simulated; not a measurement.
{"series": "Mg adatoms on faces of Cu", "what_changes": "the face", "about": "These values are gathered from the members' own records, and the series may have further members that aren't given here. A pair of members is compared in the methods that have both. The methods disagree on it if two put it in opposite orders, each by more than any stated margin, and it's otherwise too close to tell if one is within that margin. Signs are counted likewise. A percentage is null where the mean size is within the margin. Agreement between methods doesn't show that they're right.", "quantities": [{"quantity": "barrier for hopping, in the easiest direction, in eV", "methods_and_checks": ["Plane-wave PAW in the DFT code. Sites and paths were searched on a learned potential that was corrected to each member's first method, and were converged in every semilocal one, while any hybrid's values are single points. A barrier for hopping is the highest saddle on the lowest route that was found from the adatom's lowest site to a copy of it, less that site's energy. On flat faces, mostly of metals, r²SCAN+rVV10's barriers have a median error of 26% against 87 measurements, which misses our mark of 20%."], "members": [{"member": "Cu(100)", "r²SCAN+rVV10": 0.281, "PBEsol": 0.282, "RPBE": 0.249}, {"member": "Cu(110)", "note": "Its own record lists a doubt.", "r²SCAN+rVV10": 0.126, "PBEsol": 0.136, "RPBE": 0.126}, {"member": "Cu(111)", "r²SCAN+rVV10": 0.023, "PBEsol": 0.023, "RPBE": 0.021}], "agreement": {"margin": 0.02, "all methods": {"on_each_member's_sign": {"agree": 3, "disagree": 0}, "on_each_pair's_order": {"agree": 3, "disagree": 0}}, "PBEsol against r²SCAN+rVV10": {"on_each_member's_sign": {"agree": 3, "disagree": 0}, "on_each_pair's_order": {"agree": 3, "disagree": 0}, "mean_difference": 0.00367, "mean_absolute_difference_as_percent_of_the_mean_size": 2.6, "mean_absolute_difference_in_changes_between_members_as_percent_of_their_mean_size": 3.9}, "RPBE against r²SCAN+rVV10": {"on_each_member's_sign": {"agree": 3, "disagree": 0}, "on_each_pair's_order": {"agree": 3, "disagree": 0}, "mean_difference": -0.0113, "mean_absolute_difference_as_percent_of_the_mean_size": 7.9, "mean_absolute_difference_in_changes_between_members_as_percent_of_their_mean_size": 12.4}}}, {"quantity": "adsorption energy, in eV", "methods_and_checks": ["Plane-wave PAW in the DFT code. Sites and paths were searched on a learned potential that was corrected to each member's first method, and were converged in every semilocal one, while any hybrid's values are single points. An adsorption energy is from the clean slab and the free atom, and is negative where the atom binds. Against 26 measured adsorption energies of metal atoms, nearly all on metals, r²SCAN+rVV10's median error is 26% (0.53 eV; always guessing the measured median gives 15%), and it binds too strongly in 21. That misses our mark of 10%."], "members": [{"member": "Cu(100)", "r²SCAN+rVV10": -2.045, "PBEsol": -1.972, "RPBE": -1.34}, {"member": "Cu(110)", "note": "Its own record lists a doubt.", "r²SCAN+rVV10": -2.26, "PBEsol": -2.2, "RPBE": -1.57}, {"member": "Cu(111)", "r²SCAN+rVV10": -2.058, "PBEsol": -1.951, "RPBE": -1.348}], "agreement": {"margin": 0.02, "all methods": {"on_each_member's_sign": {"agree": 3, "disagree": 0}, "on_each_pair's_order": {"agree": 2, "disagree": 0, "too_close_to_tell": 1}}, "PBEsol against r²SCAN+rVV10": {"on_each_member's_sign": {"agree": 3, "disagree": 0}, "on_each_pair's_order": {"agree": 2, "disagree": 0, "too_close_to_tell": 1}, "mean_difference": 0.08, "mean_absolute_difference_as_percent_of_the_mean_size": 3.8, "mean_absolute_difference_in_changes_between_members_as_percent_of_their_mean_size": 21.9}, "RPBE against r²SCAN+rVV10": {"on_each_member's_sign": {"agree": 3, "disagree": 0}, "on_each_pair's_order": {"agree": 2, "disagree": 0, "too_close_to_tell": 1}, "mean_difference": 0.702, "mean_absolute_difference_as_percent_of_the_mean_size": 33.1, "mean_absolute_difference_in_changes_between_members_as_percent_of_their_mean_size": 9.3}}}]}